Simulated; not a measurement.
{"material": "amorphous Ge₆₈Ti₁₅Zr₁₂Ta₅ oxide", "family": "optical oxide films and glasses", "design": {"base": "Ge", "second": "Zr", "second_percent": 12, "third": "Ti", "third_percent": 15, "fourth": "Ta", "fourth_percent": 5}, "nominal_atomic_percent": {"Ge": 22.48, "O": 66.94, "Ta": 1.65, "Ti": 4.96, "Zr": 3.97}, "method": "One cell of this glass, which learned potentials quenched from the melt and DFT then relaxed. One cell's values scatter about the glass's. Springs kept the hot anions from pairing. So fast a quench leaves more disorder than a real glass has, and the composition may really crystallise or unmix. VASP then calculated the cells in r²SCAN+rVV10 at one k-point, without spin. A cell counts as relaxed if no force is over 0.15 eV/Å. A learned potential proposes how the ions follow a strain or a field, and directions in which it slides are pinned. That can leave one cell's modulus a fifth too high. The moduli are Voigt's averages, an upper bound. Neighbours are counted within 1.32 times the cation's usual distance to its three nearest anions, and their means are over the cations. The mean bond length averages each kind of bond's median. The formation energy is from the elements' crystals and molecules, whose runs had their own cutoff and k-meshes, with no correction. The electrons' responses are plain r²SCAN's. The spectrum is of independent electrons on a finer mesh, with the empty bands raised by HSE06's shift. Tauc's line is fitted where α is 30,000 to 200,000 per cm, and no gap is given where it ends well below the cells' lowest transitions. The index is at 633 nm, from ε∞ in a finite field, with that spectrum's dispersion.", "check_against_measurements": {"summary": "Against measurements on dense films and bulk glasses of oxides and oxynitrides, this method's mean error, and its root-mean-square error in a change, were: density 1% low and 5% (45 cases); Young's modulus 18% low and 21% (29 cases); index 1% high and 3% (34 cases); dielectric constant κ 3% low and 37% (76 cases); Tauc gap 13% low and 23% (31 cases, and 1 with no value). Over amorphous materials of all sorts, they were 1% high and 2% for 50 bond lengths, and 1% high and 13% for 53 coordination numbers. No formation energy or thermal conductivity was compared.", "properties": {"density": {"bar": "met", "least_change_taken_as_resolved": "12%"}, "Young's modulus": {"bar": "missed, with an error in a change of 21% (23% among films), against a bar of 11% and 64% for predicting no change", "least_change_taken_as_resolved": "26%"}, "refractive index": {"bar": "missed, with an error in a change of 4.1% among films, against a bar of 3.5% and 19% for predicting no change", "least_change_taken_as_resolved": "7%"}, "dielectric constant κ": {"bar": "missed, with an error in a change of 37% (45% among films), against a bar of 15% and 90% for predicting no change", "least_change_taken_as_resolved": "57%"}, "Tauc gap": {"bar": "missed, with an error in a change of 23%, against a bar of 9% and 39% for predicting no change", "least_change_taken_as_resolved": "26%"}, "mean bond length": {"bar": "missed, with an error in a change of 2.7% among films, against a bar of 2% and 22% for predicting no change", "least_change_taken_as_resolved": "4%"}, "mean coordination number": {"bar": "missed, with an error in a change of 13% (15% among films), against a bar of 10% and 69% for predicting no change", "least_change_taken_as_resolved": "17%"}}}, "atoms_in_the_cell": {"Ge": 23, "O": 67, "Ta": 2, "Ti": 4, "Zr": 4}, "density_g_per_cm3": 4.43, "youngs_modulus_gpa": 77.83, "mean_coordination": 4.667, "mean_bond_length_angstrom": 1.858, "formation_energy_ev_per_atom": -2.213, "bulk_modulus_gpa": 50.718, "shear_modulus_gpa": 31.276, "failures": [], "structure_from_the_learned_potential": {"cubic_cell_side_angstrom": 11.238, "positions_angstrom": {"Ge": [[9.548, 4.09, 5.284], [2.107, 9.071, 9.301], [0.703, 0.575, 10.357], [3.935, 0.166, 5.173], [2.155, 5.014, 7.552], [0.21, 7.29, 5.966], [3.87, 5.931, 4.078], [5.462, 0.594, 1.051], [7.329, 6.643, 10.025], [6.486, 0.947, 3.876], [10.308, 7.977, 9.288], [1.342, 7.429, 3.088], [5.961, 0.909, 9.275], [0.445, 3.758, 9.989], [6.175, 8.624, 1.294], [8.476, 5.769, 1.47], [10.338, 8.507, 1.396], [3.317, 7.296, 0.516], [2.592, 1.356, 1.587], [9.374, 4.955, 8.518], [5.314, 2.554, 6.424], [4.868, 9.601, 7.828], [8.295, 9.634, 3.465]], "O": [[2.842, 8.621, 10.824], [1.539, 4.269, 2.763], [5.994, 8.391, 7.335], [8.571, 5.237, 4.506], [0.107, 6.921, 4.216], [1.095, 0.948, 0.783], [2.858, 7.385, 3.966], [3.715, 5.708, 7.607], [9.891, 9.482, 8.304], [10.012, 3.635, 9.539], [9.714, 6.965, 1.91], [1.9, 10.755, 9.717], [6.315, 10.326, 0.904], [2.451, 10.714, 4.656], [5.324, 6.467, 4.828], [8.357, 7.826, 9.101], [1.741, 3.356, 6.864], [3.127, 4.659, 4.993], [10.587, 1.893, 2.681], [1.938, 6.625, 1.556], [0.632, 8.802, 2.256], [4.045, 5.107, 2.503], [7.706, 0.936, 9.306], [4.665, 10.841, 6.625], [5.708, 6.573, 9.417], [7.668, 5.269, 8.589], [10.528, 8.644, 10.934], [9.937, 7.366, 6.777], [0.817, 8.059, 8.802], [10.529, 10.683, 4.705], [0.968, 2.098, 9.371], [3.249, 2.824, 0.811], [5.154, 11.049, 3.963], [6.236, 1.62, 2.277], [3.472, 5.676, 11.109], [1.35, 0.205, 7.234], [0.982, 8.857, 6.008], [4.598, 7.897, 1.539], [9.044, 2.404, 5.089], [5.511, 1.541, 10.836], [7.236, 7.791, 0.245], [10.114, 1.325, 7.515], [8.073, 0.12, 3.859], [10.376, 6.19, 9.279], [7.973, 10.536, 7.147], [9.951, 4.298, 6.967], [8.421, 8.574, 4.845], [7.364, 6.709, 6.374], [5.282, 1.948, 8.065], [11.052, 3.984, 4.307], [6.509, 1.907, 5.302], [9.321, 9.774, 2.073], [6.865, 8.649, 2.953], [1.605, 4.781, 9.213], [5.393, 10.492, 9.243], [3.801, 0.136, 1.386], [8.184, 5.454, 11.032], [2.381, 1.812, 3.238], [3.305, 8.878, 8.061], [0.743, 3.973, 0.484], [0.478, 1.618, 5.342], [5.729, 4.192, 6.57], [3.806, 1.939, 5.562], [1.095, 5.938, 6.553], [9.425, 4.316, 1.895], [10.288, 0.207, 10.088], [7.089, 5.966, 2.454]], "Ta": [[9.139, 0.053, 8.464], [2.743, 4.563, 1.254]], "Ti": [[10.095, 1.192, 4.289], [0.637, 1.805, 7.296], [10.96, 3.63, 2.32], [0.91, 10.576, 5.603]], "Zr": [[7.283, 6.749, 4.333], [1.862, 3.194, 4.622], [5.727, 6.023, 7.451], [8.214, 8.501, 7.054]]}}, "structure_relaxed_by_dft": {"cubic_cell_side_angstrom": 11.112, "positions_angstrom": {"Ge": [[9.422, 4.118, 5.229], [2.061, 8.864, 9.191], [0.58, 0.477, 10.253], [3.877, 0.111, 5.045], [2.131, 4.912, 7.486], [0.188, 7.178, 5.955], [3.864, 5.861, 4.075], [5.432, 0.65, 1.084], [7.192, 6.62, 9.979], [6.435, 0.909, 3.879], [10.213, 7.781, 9.04], [1.3, 7.309, 3.072], [5.803, 1.01, 9.165], [0.361, 3.674, 9.886], [6.281, 8.625, 1.425], [8.363, 5.718, 1.459], [10.293, 8.4, 1.256], [3.4, 7.28, 0.556], [2.536, 1.298, 1.529], [9.169, 4.822, 8.482], [5.184, 2.536, 6.347], [4.803, 9.501, 7.755], [8.662, 9.636, 3.584]], "O": [[2.785, 8.578, 10.763], [1.529, 4.331, 2.758], [5.942, 8.321, 7.205], [8.623, 5.365, 4.411], [0.021, 6.846, 4.196], [1.039, 0.788, 0.788], [2.798, 7.278, 3.987], [3.706, 5.543, 7.58], [9.772, 9.433, 8.212], [9.796, 3.459, 9.467], [9.746, 6.805, 1.74], [1.694, 10.549, 9.458], [6.365, 10.306, 0.932], [2.406, 10.521, 4.447], [5.276, 6.475, 4.852], [8.269, 7.713, 9.011], [1.702, 3.256, 6.787], [3.176, 4.548, 4.978], [10.435, 1.89, 2.571], [1.97, 6.565, 1.533], [0.653, 8.71, 2.236], [4.063, 5.032, 2.499], [7.542, 1.126, 9.083], [4.477, 10.736, 6.577], [5.592, 6.648, 9.325], [7.467, 5.158, 8.503], [10.565, 8.545, 10.676], [9.899, 7.224, 6.984], [0.857, 7.796, 8.583], [10.268, 10.507, 4.4], [0.924, 2.005, 9.274], [3.164, 2.776, 0.756], [5.147, 10.814, 3.902], [6.106, 1.709, 2.351], [3.534, 5.659, 10.995], [1.461, 0.144, 6.992], [0.85, 8.799, 5.887], [4.667, 7.895, 1.59], [8.809, 2.482, 4.949], [5.437, 1.621, 10.756], [7.281, 7.77, 0.31], [10.029, 1.253, 7.371], [8.067, 0.217, 3.773], [10.192, 5.991, 9.33], [7.778, 10.453, 7.082], [9.82, 4.244, 6.922], [8.543, 8.48, 4.914], [7.358, 6.626, 6.324], [4.971, 2.025, 8.016], [10.936, 3.885, 4.284], [6.407, 1.676, 5.423], [9.252, 9.639, 1.935], [7.031, 8.657, 3.048], [1.553, 4.684, 9.132], [5.319, 10.429, 9.155], [3.781, 0.106, 1.381], [7.933, 5.326, 10.936], [2.275, 1.795, 3.16], [3.307, 8.658, 8.0], [0.704, 3.918, 0.495], [0.412, 1.494, 5.221], [5.733, 4.146, 6.385], [3.717, 1.899, 5.399], [1.161, 5.822, 6.379], [9.251, 4.236, 1.901], [9.998, 0.269, 10.067], [6.982, 5.977, 2.455]], "Ta": [[8.971, 0.103, 8.377], [2.75, 4.541, 1.231]], "Ti": [[9.902, 1.286, 4.17], [0.691, 1.695, 7.219], [10.834, 3.64, 2.274], [0.862, 10.483, 5.373]], "Zr": [[7.229, 6.799, 4.291], [1.849, 3.16, 4.557], [5.694, 5.956, 7.364], [8.099, 8.449, 7.013]]}}, "run_times": ["melt and quench on the learned potential PET-MAD-S 1.6 (with VASP's single points, to correct its pressure), 6 runs (99 to 103 atoms): 6,114 to 13,229 s each on 4 vCPUs (AMD EPYC).", "r²SCAN+rVV10 relaxation in VASP, 6 runs (99 to 103 atoms): 1,186 to 2,843 s each on 16 vCPUs (AMD EPYC, Intel Xeon).", "r²SCAN response to a field in VASP, 4 runs (100 to 103 atoms): 2,742 to 3,457 s each on 16 vCPUs (AMD EPYC, Intel Xeon).", "r²SCAN response to a field in VASP (again, by damped steps, as the Born charges had missed their sum rule), 4 runs (100 to 103 atoms): 4,131 to 6,083 s each on 16 vCPUs (AMD EPYC).", "r²SCAN+rVV10 force constants in VASP, 4 runs (100 to 103 atoms): 1,392 to 3,036 s each on 16 vCPUs (AMD EPYC).", "r²SCAN+rVV10 elastic constants in VASP, 6 runs (99 to 103 atoms): 2,079 to 5,967 s each on 16 vCPUs (AMD EPYC, Intel Xeon).", "HSE06 levels in VASP, 4 runs (100 to 103 atoms): 344 to 535 s each on 16 vCPUs (AMD EPYC, Intel Xeon).", "r²SCAN optical spectrum in VASP, 4 runs (100 to 103 atoms): 989 to 1,401 s each on 16 vCPUs (AMD EPYC, Intel Xeon)."]}